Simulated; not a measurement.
{"formula": "K3CuP2S7", "space_group": "P2_1/c", "property": "spin–orbit splittings at the band edges", "method": {"name": "r²SCAN with spin–orbit coupling", "program": "dft", "known_error": "In our tests on 11 semiconductors with no atom heavier than tellurium, r²SCAN's split-off energies were typically 5% under the measured ones (in Carrier and Wei, arXiv:cond-mat/0403409), while its gaps are usually too narrow, and its spin splittings have had only one test against measurement (Sakano et al., arXiv:1205.3005)."}, "notes": ["The bands, and so the gap, were made self-consistent with spin–orbit coupling, with no atom moved.", "The crystal has an inversion, which with time reversal keeps every level twofold, so no band's spins are split.", "Coordinates of k are in the reciprocal axes of the conventional cell.", "The remaining notes are on the crystal's structure and ground state.", "r²SCAN+rVV10 puts Cu's and Ag's filled d levels too high, so such a compound's gap is typically 0.6 to 1.1 eV too narrow, and can close."], "values": {"r²SCAN_gap_without_the_coupling_eV": 2.5, "r²SCAN_gap_with_the_coupling_eV": 2.49, "valence_top_at": "near k = (0.5, 0.5, −0.33)", "conduction_bottom_at": "zone-boundary point k = (0.5, 0, 0)", "valence_spin_splitting_meV": 0, "valence_spin_splitting_coefficient_α_eV_Å": 0, "conduction_spin_splitting_meV": 0, "conduction_spin_splitting_coefficient_α_eV_Å": 0}, "structure": {"cell": {"a": 15.021, "b": 6.671, "c": 12.943, "beta": 99.42}, "sites": [["K", "4e", 0.0274, 0.2227, 0.4042], ["K", "4e", 0.1972, 0.7366, 0.8175], ["K", "4e", 0.4276, 0.133, 0.8399], ["Cu", "4e", 0.3033, 0.5186, 0.0643], ["P", "4e", 0.146, 0.2404, 0.6702], ["P", "4e", 0.3385, -0.0012, 0.1148], ["S", "4e", 0.0123, 0.1949, 0.1492], ["S", "4e", 0.1635, 0.5205, 0.0919], ["S", "4e", 0.1918, 0.0147, 0.0854], ["S", "4e", 0.209, 0.2354, 0.8183], ["S", "4e", 0.3615, 0.7052, 0.5042], ["S", "4e", 0.3848, 0.5991, 0.7592], ["S", "4e", 0.3957, 0.2366, 0.581]], "relaxed_in": "r²SCAN+rVV10", "starting_structure": "a calculated one from the Materials Project"}, "ground_state": {"method": "r²SCAN+rVV10", "program": "dft", "energy_above_hull_meV_per_atom": 0, "magnetic_order": "none"}, "notes_on_the_results": {"notes": ["Without the coupling, neither edge is a threefold level that lies clear of the other bands, so no split-off energy is given."]}, "run_times": {"this_property": ["r²SCAN single point, 2 runs (52 atoms): 13 s (8 k-points) and 30 s (36 k-points) on 16 vCPUs (AMD EPYC).", "r²SCAN single point with band energies, 2 runs (52 atoms, 8 k-points): 32 s (bands at 32 k-points) and 34 s (bands at 35 k-points) on 16 vCPUs (AMD EPYC).", "r²SCAN+SOC single point with band energies (52 atoms, 8 k-points, with a search for the band edges over many further k-points): 63 s on 16 vCPUs (AMD EPYC).", "Together these used 46 vCPU-minutes."]}}